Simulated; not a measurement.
{"formula": "RbNaMoS4", "space_group": "P2_1/m", "property": "relaxed structure and formation energy", "method": {"name": "r²SCAN+rVV10", "program": "dft"}, "notes": ["A learned potential took the relaxation's first steps, and DFT finished it. No distortion of lower symmetry was looked for, except any that an order of spins or orbitals brings, so the crystal may be unstable against one.", "The hull is built from a list of measured and predicted phases of these elements, in the same method. Most of those were relaxed by a learned potential and then loosely by DFT, which in a few left the potential's cell as it was.", "In our tests the cohesive energies of 22 transition metals missed by 0.4 eV per atom on average, and a compound carries its elements' errors in proportion.", "A label such as S1 counts that element's sites, in the structure's order.", "The formation energy is relative to bcc Rb, bcc Na, bcc Mo and orthorhombic S₈.", "Our list of phases has no other structure of this formula, so none was compared.", "The gap in r²SCAN+rVV10 is typically 20 to 30% too narrow, by our tests."], "structure": {"cell": {"a": 6.498, "b": 6.86, "c": 9.016, "beta": 108.7}, "sites": [["Rb", "2e", 0.2168, 0.25, 0.4264], ["Na", "2e", 0.2723, 0.25, 0.9556], ["Mo", "2e", 0.7016, 0.25, 0.8155], ["S", "2e", 0.8983, 0.25, 0.0609], ["S", "2e", 0.9021, 0.25, 0.6597], ["S", "4f", 0.5132, 0.0045, 0.2311]], "relaxed_in": "r²SCAN+rVV10", "before_relaxation": {"source": "a calculated one from the Alexandria database", "space_group": "P2_1/m", "cell": {"a": 6.747, "b": 7.028, "c": 9.148, "beta": 107.73}, "sites": [["Rb", "2e", 0.2224, 0.25, 0.4287], ["Na", "2e", 0.2709, 0.25, 0.9535], ["Mo", "2e", 0.7108, 0.25, 0.8193], ["S", "2e", 0.8993, 0.25, 0.0604], ["S", "2e", 0.908, 0.25, 0.6651], ["S", "4f", 0.4968, 0.0004, 0.2255]]}}, "values": {"formation_energy_eV_per_atom": -1.036, "energy_above_hull_meV_per_atom": 33, "cohesive_energy_eV_per_atom": 3.93, "band_gap_eV": 1.57, "gap_is_direct": false, "least_direct_gap_eV": 1.66, "density_g_per_cm3": 2.9, "volume_Å3_per_atom": 27.19, "magnetic_order": "none", "dimensions_of_bonding": 3, "is_polar": false, "nearest_neighbours_Å": {"Mo–S": 2.17, "Na–S": 2.88, "Rb–S": 3.28}, "neighbours": {"Rb": "8 S at 3.28 to 3.55 Å", "Na": "8 S (6 at 2.88 to 3.05 and 2 at 3.59 Å) and 2 Mo at 3.41 and 3.51 Å [1 more S at 3.87 Å]", "Mo": "4 S (1 at 2.17, 2 at 2.19 and 1 at 2.20 Å) [MoS₄ tetrahedron, angles 106 to 112°]", "S1": "1 Mo at 2.17 Å, 3 Na (1 at 2.88 and 2 at 3.59 Å) and 1 Rb at 3.28 Å", "S2": "1 Mo at 2.20 Å, 1 Na at 2.96 Å and 3 Rb (1 at 3.37 and 2 at 3.55 Å)", "S3": "1 Mo at 2.19 Å, 2 Na at 2.99 and 3.05 Å and 2 Rb at 3.44 and 3.49 Å"}, "shortest_distances_of_other_pairs_Å": {"Rb–Mo": 3.89}, "lowest_mixture_of_other_formulas": [{"formula": "Rb2MoS4", "space_group": "Pnma", "share_of_atoms": 0.5, "formation_energy_eV_per_atom": -1.137, "structure_is_from": "the Materials Project"}, {"formula": "Na2S2", "space_group": "P6_3/mmc", "share_of_atoms": 0.286, "formation_energy_eV_per_atom": -1.01, "structure_is_from": "the Materials Project"}, {"formula": "MoS2", "space_group": "P6_3/mmc", "share_of_atoms": 0.214, "formation_energy_eV_per_atom": -0.991, "structure_is_from": "the Materials Project"}], "energy_above_that_mixture_meV_per_atom": 33}, "notes_on_the_results": {"notes": ["Through its 8 S, Na shares edges with 4 Na and 4 Mo, and corners with 2 Na. Through its 4 S, Mo shares edges with 4 Na. That count leaves out Rb.", "No moments survive from a start with parallel spins.", "The band gap is indirect, from a point near k = (0.37, 0, −0.3) to Γ. The least direct gap lies at Γ. Here k is in the reciprocal axes of the conventional cell."], "on_the_method": {"known_error": "On compounds with a large volume per atom in our tests, it missed measured formation enthalpies by 0.06 eV per atom and volumes by 1.7% on average. Its competing phases and elements may have used any of our builds. Put on one zero, their energies agreed within 0.13 meV per atom in nine of ten, but about one magnetic run in fifty ended in another state."}}, "run_times": {"relaxation_and_ground_state": ["The learned potential PET-MAD, first guess at the structure, which DFT may not use (14 atoms): 14 s on 4 vCPUs (AMD EPYC).", "r²SCAN+rVV10 single point (14 atoms, 24 k-points, spin-polarised): 25 s on 4 vCPUs (Intel Xeon).", "r²SCAN+rVV10 single point (14 atoms, 96 k-points): 8 s on 16 vCPUs (Intel Xeon).", "r²SCAN+rVV10 relaxation (14 atoms, 24 k-points, 6 steps): 9 s on 16 vCPUs (Intel Xeon).", "r²SCAN+rVV10 single point with band energies, 2 runs (14 atoms, 24 k-points): 10 s (bands at 84 k-points) and 12 s (bands at 30 k-points) on 16 vCPUs (Intel Xeon).", "Together these used 13 vCPU-minutes."]}}